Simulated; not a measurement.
{"formula": "KSrIrH6", "space_group": "F-43m", "property": "Bader charges", "method": {"name": "r²SCAN, with Bader's analysis of the density", "program": "our DFT code", "known_error": "In our tests on over 100 crystals, our DFT code's and VASP's mean charges of an element differed by 0.01 e in the median, and by about 0.3 e at most, in perchlorates, where our DFT code's match a calculation with all the electrons."}, "notes": ["A Bader charge is not an oxidation state: in a salt it's usually smaller, and in an alloy it also counts how the atoms share the space.", "Our own script averages the atoms' charges, and gives any maximum of the density on a bond between two like atoms of a non-metal or metalloid to those atoms.", "The values leave out spin–orbit coupling.", "The remaining notes are on the crystal's structure and ground state.", "The gap in r²SCAN is typically 20 to 30% too narrow, by our tests.", "With spin–orbit coupling a gap in r²SCAN is usually too narrow, so it needn't be nearer the real one than the gap without."], "values": {"mean_charges_e": {"K": 0.79, "Sr": 1.58, "Ir": 0.03, "H": -0.4}, "mean_basin_volumes_Å3": {"K": 18.5, "Sr": 19.7, "Ir": 19.5, "H": 9.7}}, "structure": {"cell": {"a": 7.741}, "sites": [["K", "4a", 0, 0, 0], ["Sr", "4b", 0.5, 0.5, 0.5], ["Ir", "4c", 0.25, 0.25, 0.25], ["H", "24g", 0.0336, 0.25, 0.25]], "relaxed_in": "r²SCAN", "starting_structure": "a calculated one, made by putting other elements into a structure from the Materials Project or the Crystallography Open Database and relaxing it with the learned potential PET-OMat"}, "ground_state": {"method": "r²SCAN", "program": "our DFT code", "energy_above_hull_meV_per_atom": 0, "magnetic_order": "none"}, "run_times": {"this_property": ["Our DFT code, r²SCAN single point with Bader charges (9 atoms, 7×7×7 k-mesh): 8 s on 4 vCPUs (Intel Xeon)."]}}